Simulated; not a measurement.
{"formula": "CaMgVO4F", "space_group": "C2/c", "property": "band gap under pressure", "method": {"name": "r²SCAN, from cells of slightly less and more volume with the shape and atoms relaxed, at 0 K", "program": "dft", "known_error": "In our tests of r²SCAN on nine mostly stiff crystals without moments, the gap's dE/d ln V was on average 1.0 eV from the measured one and its dE/dP 7 meV per GPa, though a soft crystal's error per GPa can be many times that."}, "notes": ["The remaining notes are on the crystal's structure and ground state.", "In our tests on thirteen oxides of pentavalent V, the gap in r²SCAN was from 13% narrower than the measured one to 30% wider, and more often wider."], "caution": "Some of these results are doubtful; see the notes after them.", "values": {"gap_slope_with_pressure_meV_per_GPa": 4.0, "gap_slope_with_log_volume_eV": -0.34, "least_direct_gap_slope_with_log_volume_eV": -0.84, "hydrostatic_bulk_modulus_GPa": 85.5}, "structure": {"cell": {"a": 6.757, "b": 8.973, "c": 7.105, "beta": 113.65}, "sites": [["Ca", "4e", 0, 0.331, 0.25], ["Mg", "4a", 0, 0, 0], ["V", "4e", 0, 0.6793, 0.25], ["O", "8f", 0.115, 0.2136, 0.6196], ["O", "8f", 0.1809, 0.4389, 0.9194], ["F", "4e", 0, 0.0807, 0.25]], "relaxed_in": "r²SCAN", "starting_structure": "a calculated one from the Open Quantum Materials Database"}, "ground_state": {"method": "r²SCAN", "program": "dft", "energy_above_hull_meV_per_atom": 0, "band_gap_eV": 4.23, "magnetic_order": "none"}, "notes_on_the_results": {"notes": ["With 2% less and more volume (steps of 0.02 in ln V), and the shape and atoms relaxed, the pressure changes by +1.79 and −1.63 GPa, which is a bulk modulus of 85.5 GPa. Each 1% of volume changes a by 0.39%, b by 0.17% and c by 0.49%, and the angles too.", "The r²SCAN gap changes by +7 meV when squeezed and by −6 meV when stretched, so dE/d ln V is −0.34 eV and dE/dP is 4.0 meV per GPa.", "The least direct gap changes by +17 meV when squeezed and by −16 meV when stretched, so its dE/d ln V is −0.84 eV and its dE/dP is 9.8 meV per GPa.", "In this method a strain lowers the structure's energy, so it is mechanically unstable, and these results are for it with its symmetry kept.", "A slope of under 1 eV in the volume is within the method's error, so even its sign is unsure."]}, "run_times": {"this_property": ["r²SCAN relaxation in a fixed cell, 7 runs (16 atoms, 245 k-points): from 14 s (2 steps) to 29 s (5 steps) on 16 vCPUs (AMD EPYC), summing to 2.4 min.", "r²SCAN single point with band energies, 3 runs (16 atoms, 48 k-points): from 6 s (bands at 61 k-points) to 7 s (bands at 59 k-points) on 16 vCPUs (AMD EPYC), summing to 20 s.", "Together these used 44 vCPU-minutes."]}}